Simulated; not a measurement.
{"material": "amorphous Er₂Si₂O₇ on 4H-SiC", "family": "amorphous insulators on GaN and silicon carbide", "design": {"channel": "4H-SiC", "host": "Er", "guest": "Si", "share": 0.5, "nitrogen": 0}, "what": "one periodic stack of amorphous Er₂Si₂O₇ and 4H-SiC(0001), with two interfaces", "formula": "Er18C120H24O75Si138", "method": "Quenched from the melt with the learned potential PET-MAD, and partly relaxed in r²SCAN (our DFT code) with the channel's inner planes held. The barriers use this stack's line-up, HSE06 edges for the channel, and dielectric-dependent PBE0 edges for the vibrating glass. The channel is two mirrored halves, whose backs are capped with hydrogen and face each other across a gap.", "check_against_measurements": {"summary": "Barriers for holes were compared with 18 photoemission values from three groups, mostly of simple oxides on GaN. A change of insulator within one group's values was 0.63 eV off, against 1.03 eV for predicting no change, but among the metal oxides alone it was hardly better than predicting no change. Barriers for electrons failed the same check (1.6 eV off, no better than no change), and oxynitrides, the interface's own dipole and the other properties are unchecked.", "properties": {"barrier for holes": {"bar": "missed, with an error in a change of 0.63 eV, where 0.5 was allowed and predicting no change gives 1.03", "least_change_taken_as_resolved": "0.65 eV"}}, "failed": {"barrier for electrons": "an error in a change of 1.63 eV, against a bar of 0.50 and 1.60 for predicting no change"}}, "known_limit": "Against 12 measured cases on GaN and SiC, ten of this method's conduction edges were within about 0.8 eV, as often high as low. MgO's was about 3 eV too low, and that of an oxide of Al and Ti 1.5 eV too high. So a change in the barrier for electrons between insulators was no better than predicting none. Where our DFT code holds a lanthanide's 4f shell in the core, it uses pslibrary's PAW files with an added f projector. That projector was set by agreement with VASP, so a repeat in VASP isn't wholly independent.", "caveats": ["The learned potential treated Er as Y. DFT has Er with its 4f shell in the core, so the edges leave out any 4f levels.", "By our own rule, a cell is partly crystallised if its cations' strongest Bragg peak is over half a perfect crystal's. Glassy ones have 0.15 to 0.4 of it, and some lie between.", "The hybrid's gaps of these glasses can miss those of real films by about 2 eV either way. Silica's is 9.9 eV against a measured 8.9 (Afanas'ev and Stesmans, 2000), and MgO's barriers on GaN are 2.3 eV for holes and 0.1 for electrons, against a measured 1.2 and 2.8 (Supardan and colleagues, 2019)."], "against_photoemission": "This very pair wasn't compared. In the check's SiO₂ on 4H-SiC, the insulator's conduction edge over the channel's valence edge is 0.13 eV above one group's measured value, and the barrier for holes is 0.88 eV above one group's measured value. This design may miss by another amount.", "quench_ps": 13.8, "partly_crystallised": false, "strongest_bragg_peak_of_the_cations": 0.254, "barriers_ev": {"electrons": 2.196, "holes": 1.97}, "r2scan_gap_at_one_k_point_ev": 1.892, "largest_force_left_ev_angstrom": 0.056, "structure_from_learned_potential": {"lattice_angstrom": [[9.228, 5.328, 0.0], [-9.228, 5.328, 0.0], [0.0, 0.0, 45.795]], "sites_fractional": [["Si", 0.9965, 0.503, 0.5989], ["Si", 0.1633, 0.8354, 0.5996], ["Si", 0.0041, 0.0048, 0.5946], ["Si", 0.1674, 0.3358, 0.5979], ["Si", 0.3362, 0.6698, 0.6007], ["Si", 0.3341, 0.1709, 0.5961], ["Si", 0.5017, 0.5025, 0.6005], ["Si", 0.6728, 0.8357, 0.5975], ["Si", 0.4993, 0.0093, 0.5988], ["Si", 0.6731, 0.3424, 0.5973], ["Si", 0.8321, 0.6681, 0.597], ["Si", 0.8295, 0.1633, 0.5986], ["C", 0.1677, 0.6683, 0.5862], ["C", 0.331, 0.0016, 0.5847], ["C", 0.1693, 0.1722, 0.5826], ["C", 0.335, 0.5029, 0.5859], ["C", 0.5031, 0.8393, 0.5868], ["C", 0.5027, 0.3369, 0.585], ["C", 0.6651, 0.667, 0.5845], ["C", 0.8354, 0.0027, 0.5835], ["C", 0.668, 0.1714, 0.5848], ["C", 0.8361, 0.5052, 0.5831], ["C", 0.9986, 0.8348, 0.584], ["C", 0.9979, 0.3344, 0.5865], ["Si", 0.1669, 0.6668, 0.5442], ["Si", 0.3328, 0.9998, 0.5434], ["Si", 0.1674, 0.1679, 0.5422], ["Si", 0.3338, 0.5007, 0.5441], ["Si", 0.5001, 0.8343, 0.5442], ["Si", 0.5005, 0.3343, 0.5434], ["Si", 0.6659, 0.6663, 0.5433], ["Si", 0.8333, 0.0004, 0.5427], ["Si", 0.6668, 0.1674, 0.5434], ["Si", 0.834, 0.5009, 0.5427], ["Si", 0.9998, 0.833, 0.5429], ["Si", 0.9995, 0.3337, 0.5439], ["C", 0.1667, 0.5, 0.5298], ["C", 0.3333, 0.8333, 0.5298], ["C", 0.1667, 1.0, 0.5298], ["C", 0.3333, 0.3333, 0.5298], ["C", 0.5, 0.6667, 0.5298], ["C", 0.5, 0.1667, 0.5298], ["C", 0.6667, 0.5, 0.5298], ["C", 0.8333, 0.8333, 0.5298], ["C", 0.6667, 1.0, 0.5298], ["C", 0.8333, 0.3333, 0.5298], ["C", 0.0, 0.6667, 0.5298], ["C", 0.0, 0.1667, 0.5298], ["Si", 0.1667, 0.5, 0.4885], ["Si", 0.3333, 0.8333, 0.4885], ["Si", 0.1667, 1.0, 0.4885], ["Si", 0.3333, 0.3333, 0.4885], ["Si", 0.5, 0.6667, 0.4885], ["Si", 0.5, 0.1667, 0.4885], ["Si", 0.6667, 0.5, 0.4885], ["Si", 0.8333, 0.8333, 0.4885], ["Si", 0.6667, 1.0, 0.4885], ["Si", 0.8333, 0.3333, 0.4885], ["Si", 0.0, 0.6667, 0.4885], ["Si", 0.0, 0.1667, 0.4885], ["C", 0.1667, 0.6667, 0.4747], ["C", 0.3333, 0.0, 0.4747], ["C", 0.1667, 0.1667, 0.4747], ["C", 0.3333, 0.5, 0.4747], ["C", 0.5, 0.8333, 0.4747], ["C", 0.5, 0.3333, 0.4747], ["C", 0.6667, 0.6667, 0.4747], ["C", 0.8333, 0.0, 0.4747], ["C", 0.6667, 0.1667, 0.4747], ["C", 0.8333, 0.5, 0.4747], ["C", 0.0, 0.8333, 0.4747], ["C", 0.0, 0.3333, 0.4747], ["Si", 0.1667, 0.6667, 0.4335], ["Si", 0.3333, 0.0, 0.4335], ["Si", 0.1667, 0.1667, 0.4335], ["Si", 0.3333, 0.5, 0.4335], ["Si", 0.5, 0.8333, 0.4335], ["Si", 0.5, 0.3333, 0.4335], ["Si", 0.6667, 0.6667, 0.4335], ["Si", 0.8333, 0.0, 0.4335], ["Si", 0.6667, 0.1667, 0.4335], ["Si", 0.8333, 0.5, 0.4335], ["Si", 0.0, 0.8333, 0.4335], ["Si", 0.0, 0.3333, 0.4335], ["C", 1.0, 0.5, 0.4198], ["C", 0.1667, 0.8333, 0.4198], ["C", 0.0, 0.0, 0.4198], ["C", 0.1667, 0.3333, 0.4198], ["C", 0.3333, 0.6667, 0.4198], ["C", 0.3333, 0.1667, 0.4198], ["C", 0.5, 0.5, 0.4198], ["C", 0.6667, 0.8333, 0.4198], ["C", 0.5, 1.0, 0.4198], ["C", 0.6667, 0.3333, 0.4198], ["C", 0.8333, 0.6667, 0.4198], ["C", 0.8333, 0.1667, 0.4198], ["Si", 1.0, 0.5, 0.3785], ["Si", 0.1667, 0.8333, 0.3785], ["Si", 0.0, 0.0, 0.3785], ["Si", 0.1667, 0.3333, 0.3785], ["Si", 0.3333, 0.6667, 0.3785], ["Si", 0.3333, 0.1667, 0.3785], ["Si", 0.5, 0.5, 0.3785], ["Si", 0.6667, 0.8333, 0.3785], ["Si", 0.5, 1.0, 0.3785], ["Si", 0.6667, 0.3333, 0.3785], ["Si", 0.8333, 0.6667, 0.3785], ["Si", 0.8333, 0.1667, 0.3785], ["C", 0.1667, 0.6667, 0.3647], ["C", 0.3333, 0.0, 0.3647], ["C", 0.1667, 0.1667, 0.3647], ["C", 0.3333, 0.5, 0.3647], ["C", 0.5, 0.8333, 0.3647], ["C", 0.5, 0.3333, 0.3647], ["C", 0.6667, 0.6667, 0.3647], ["C", 0.8333, 0.0, 0.3647], ["C", 0.6667, 0.1667, 0.3647], ["C", 0.8333, 0.5, 0.3647], ["C", 0.0, 0.8333, 0.3647], ["C", 0.0, 0.3333, 0.3647], ["H", 0.1667, 0.6667, 0.3414], ["H", 0.3333, 0.0, 0.3414], ["H", 0.1667, 0.1667, 0.3414], ["H", 0.3333, 0.5, 0.3414], ["H", 0.5, 0.8333, 0.3414], ["H", 0.5, 0.3333, 0.3414], ["H", 0.6667, 0.6667, 0.3414], ["H", 0.8333, 0.0, 0.3414], ["H", 0.6667, 0.1667, 0.3414], ["H", 0.8333, 0.5, 0.3414], ["H", 0.0, 0.8333, 0.3414], ["H", 0.0, 0.3333, 0.3414], ["Si", 0.9997, 0.5008, 0.0018], ["Si", 0.1647, 0.8331, 0.9976], ["Si", 0.9982, 0.9995, 0.0015], ["Si", 0.1676, 0.3318, 0.0], ["Si", 0.327, 0.662, 0.9977], ["Si", 0.3324, 0.165, 0.0007], ["Si", 0.5003, 0.4974, 0.9991], ["Si", 0.6627, 0.8323, 0.9987], ["Si", 0.5014, 0.0049, 0.9964], ["Si", 0.6697, 0.3351, 0.9999], ["Si", 0.8318, 0.6681, 0.002], ["Si", 0.8352, 0.1675, 0.9992], ["C", 0.1657, 0.6677, 0.0132], ["C", 0.3331, 0.999, 0.0123], ["C", 0.1669, 0.1665, 0.0145], ["C", 0.3331, 0.4987, 0.013], ["C", 0.4958, 0.8335, 0.0114], ["C", 0.5011, 0.331, 0.013], ["C", 0.6644, 0.6669, 0.0136], ["C", 0.8307, 0.9985, 0.0135], ["C", 0.6679, 0.1682, 0.0127], ["C", 0.8324, 0.5001, 0.0148], ["C", 0.9998, 0.8338, 0.0138], ["C", 0.0024, 0.3344, 0.0133], ["Si", 0.1671, 0.6674, 0.0546], ["Si", 0.3335, 0.9994, 0.0542], ["Si", 0.167, 0.1669, 0.0555], ["Si", 0.3333, 0.5001, 0.0545], ["Si", 0.4989, 0.8335, 0.0537], ["Si", 0.5003, 0.3327, 0.0548], ["Si", 0.6659, 0.6671, 0.0549], ["Si", 0.8323, 0.9993, 0.0548], ["Si", 0.6664, 0.1666, 0.0544], ["Si", 0.8329, 0.4996, 0.0556], ["Si", 0.0003, 0.8335, 0.0551], ["Si", 0.0008, 0.3335, 0.055], ["C", 0.1667, 0.5, 0.0686], ["C", 0.3333, 0.8333, 0.0686], ["C", 0.1667, 1.0, 0.0686], ["C", 0.3333, 0.3333, 0.0686], ["C", 0.5, 0.6667, 0.0686], ["C", 0.5, 0.1667, 0.0686], ["C", 0.6667, 0.5, 0.0686], ["C", 0.8333, 0.8333, 0.0686], ["C", 0.6667, 1.0, 0.0686], ["C", 0.8333, 0.3333, 0.0686], ["C", 0.0, 0.6667, 0.0686], ["C", 0.0, 0.1667, 0.0686], ["Si", 0.1667, 0.5, 0.11], ["Si", 0.3333, 0.8333, 0.11], ["Si", 0.1667, 1.0, 0.11], ["Si", 0.3333, 0.3333, 0.11], ["Si", 0.5, 0.6667, 0.11], ["Si", 0.5, 0.1667, 0.11], ["Si", 0.6667, 0.5, 0.11], ["Si", 0.8333, 0.8333, 0.11], ["Si", 0.6667, 1.0, 0.11], ["Si", 0.8333, 0.3333, 0.11], ["Si", 0.0, 0.6667, 0.11], ["Si", 0.0, 0.1667, 0.11], ["C", 0.1667, 0.6667, 0.1237], ["C", 0.3333, 0.0, 0.1237], ["C", 0.1667, 0.1667, 0.1237], ["C", 0.3333, 0.5, 0.1237], ["C", 0.5, 0.8333, 0.1237], ["C", 0.5, 0.3333, 0.1237], ["C", 0.6667, 0.6667, 0.1237], ["C", 0.8333, 0.0, 0.1237], ["C", 0.6667, 0.1667, 0.1237], ["C", 0.8333, 0.5, 0.1237], ["C", 0.0, 0.8333, 0.1237], ["C", 0.0, 0.3333, 0.1237], ["Si", 0.1667, 0.6667, 0.165], ["Si", 0.3333, 0.0, 0.165], ["Si", 0.1667, 0.1667, 0.165], ["Si", 0.3333, 0.5, 0.165], ["Si", 0.5, 0.8333, 0.165], ["Si", 0.5, 0.3333, 0.165], ["Si", 0.6667, 0.6667, 0.165], ["Si", 0.8333, 0.0, 0.165], ["Si", 0.6667, 0.1667, 0.165], ["Si", 0.8333, 0.5, 0.165], ["Si", 0.0, 0.8333, 0.165], ["Si", 0.0, 0.3333, 0.165], ["C", 1.0, 0.5, 0.1786], ["C", 0.1667, 0.8333, 0.1786], ["C", 0.0, 0.0, 0.1786], ["C", 0.1667, 0.3333, 0.1786], ["C", 0.3333, 0.6667, 0.1786], ["C", 0.3333, 0.1667, 0.1786], ["C", 0.5, 0.5, 0.1786], ["C", 0.6667, 0.8333, 0.1786], ["C", 0.5, 1.0, 0.1786], ["C", 0.6667, 0.3333, 0.1786], ["C", 0.8333, 0.6667, 0.1786], ["C", 0.8333, 0.1667, 0.1786], ["Si", 1.0, 0.5, 0.2199], ["Si", 0.1667, 0.8333, 0.2199], ["Si", 0.0, 0.0, 0.2199], ["Si", 0.1667, 0.3333, 0.2199], ["Si", 0.3333, 0.6667, 0.2199], ["Si", 0.3333, 0.1667, 0.2199], ["Si", 0.5, 0.5, 0.2199], ["Si", 0.6667, 0.8333, 0.2199], ["Si", 0.5, 1.0, 0.2199], ["Si", 0.6667, 0.3333, 0.2199], ["Si", 0.8333, 0.6667, 0.2199], ["Si", 0.8333, 0.1667, 0.2199], ["C", 0.1667, 0.6667, 0.2337], ["C", 0.3333, 0.0, 0.2337], ["C", 0.1667, 0.1667, 0.2337], ["C", 0.3333, 0.5, 0.2337], ["C", 0.5, 0.8333, 0.2337], ["C", 0.5, 0.3333, 0.2337], ["C", 0.6667, 0.6667, 0.2337], ["C", 0.8333, 0.0, 0.2337], ["C", 0.6667, 0.1667, 0.2337], ["C", 0.8333, 0.5, 0.2337], ["C", 0.0, 0.8333, 0.2337], ["C", 0.0, 0.3333, 0.2337], ["H", 0.1667, 0.6667, 0.2571], ["H", 0.3333, 0.0, 0.2571], ["H", 0.1667, 0.1667, 0.2571], ["H", 0.3333, 0.5, 0.2571], ["H", 0.5, 0.8333, 0.2571], ["H", 0.5, 0.3333, 0.2571], ["H", 0.6667, 0.6667, 0.2571], ["H", 0.8333, 0.0, 0.2571], ["H", 0.6667, 0.1667, 0.2571], ["H", 0.8333, 0.5, 0.2571], ["H", 0.0, 0.8333, 0.2571], ["H", 0.0, 0.3333, 0.2571], ["O", 0.7827, 0.2232, 0.8531], ["O", 0.926, 0.7488, 0.757], ["Er", 0.2618, 0.2648, 0.7198], ["Er", 0.1815, 0.6867, 0.667], ["O", 0.3414, 0.7107, 0.7497], ["Er", 0.046, 0.156, 0.8328], ["O", 0.163, 0.3053, 0.9631], ["Si", 0.5348, 0.1471, 0.7228], ["O", 0.4889, 0.2766, 0.7829], ["O", 0.1477, 0.1167, 0.9182], ["O", 0.4952, 0.9884, 0.7336], ["Si", 0.5061, 0.8446, 0.7428], ["O", 0.4106, 0.1875, 0.7175], ["O", 0.9725, 0.5044, 0.6351], ["O", 0.5927, 0.9258, 0.6688], ["O", 0.8443, 0.171, 0.9645], ["O", 0.0282, 0.0249, 0.6306], ["O", 0.3189, 0.1819, 0.6326], ["O", 0.94, 0.7341, 0.8147], ["Si", 0.7612, 0.238, 0.8879], ["O", 0.8078, 0.049, 0.8163], ["O", 0.3813, 0.6628, 0.8422], ["O", 0.7142, 0.7179, 0.7854], ["O", 0.9668, 0.6542, 0.6753], ["O", 0.62, 0.6084, 0.8968], ["Er", 0.4945, 0.6489, 0.6758], ["O", 0.9792, 0.4997, 0.9653], ["Er", 0.8726, 0.5885, 0.7212], ["Er", 0.7799, 0.5535, 0.8784], ["Si", 0.1614, 0.1569, 0.9521], ["O", 0.5499, 0.8054, 0.897], ["O", 0.6273, 0.0867, 0.9019], ["O", 0.8299, 0.658, 0.6331], ["Er", 0.9672, 0.863, 0.6697], ["O", 0.4418, 0.4316, 0.8217], ["O", 0.6974, 0.2231, 0.7996], ["O", 0.1525, 0.3658, 0.8535], ["Si", 0.7545, 0.9873, 0.655], ["Si", 0.6845, 0.7811, 0.886], ["O", 0.1566, 0.0889, 0.8621], ["O", 0.0737, 0.3539, 0.7951], ["O", 0.3147, 0.1667, 0.9637], ["Si", 0.6543, 0.316, 0.7784], ["O", 0.7708, 0.4934, 0.779], ["Er", 0.5105, 0.3227, 0.6679], ["Er", 0.4793, 0.6308, 0.9356], ["O", 0.1484, 0.8345, 0.6343], ["O", 0.3415, 0.6697, 0.6362], ["Er", 0.7456, 0.013, 0.9313], ["Si", 0.2538, 0.1292, 0.89], ["Er", 0.3836, 0.8416, 0.871], ["Si", 0.0272, 0.7177, 0.8429], ["Si", 0.3659, 0.3106, 0.797], ["O", 0.5831, 0.7913, 0.7187], ["Si", 0.22, 0.5918, 0.7277], ["Si", 0.4918, 0.9997, 0.6681], ["Er", 0.8003, 0.8696, 0.7441], ["O", 0.6645, 0.2752, 0.7431], ["Si", 0.7061, 0.1168, 0.8252], ["O", 0.9464, 0.5396, 0.8462], ["Er", 0.1441, 0.5284, 0.8296], ["O", 0.8645, 0.997, 0.6786], ["O", 0.3068, 0.01, 0.8989], ["O", 0.153, 0.4243, 0.7382], ["O", 0.4969, 0.0443, 0.6337], ["O", 0.8238, 0.8992, 0.9035], ["O", 0.4013, 0.283, 0.8926], ["O", 0.3, 0.4929, 0.9083], ["O", 0.8338, 0.6529, 0.9661], ["O", 0.3353, 0.9009, 0.6803], ["O", 0.1983, 0.7002, 0.9013], ["Er", 0.1132, 0.4877, 0.9234], ["O", 0.514, 0.0336, 0.9611], ["O", 0.6946, 0.3737, 0.6326], ["O", 0.0165, 0.0172, 0.9655], ["O", 0.212, 0.1727, 0.8044], ["O", 0.3105, 0.3662, 0.767], ["O", 0.0503, 0.1592, 0.7495], ["O", 0.5812, 0.1525, 0.687], ["O", 0.6152, 0.8896, 0.7698], ["O", 0.8267, 0.7571, 0.7062], ["O", 0.9084, 0.2864, 0.9055], ["O", 0.2938, 0.6038, 0.6957], ["O", 0.705, 0.7655, 0.8517], ["O", 0.5507, 0.9771, 0.834], ["Er", 0.0957, 0.8158, 0.9172], ["Si", 0.837, 0.6713, 0.7865], ["O", 0.7321, 0.4574, 0.6817], ["O", 0.6845, 0.3355, 0.8934], ["O", 0.6554, 0.8291, 0.9629], ["O", 0.8079, 0.13, 0.6341], ["O", 0.982, 0.7682, 0.8724], ["Si", 0.8387, 0.526, 0.6526], ["Er", 0.5964, 0.7981, 0.8156], ["Er", 0.5082, 0.1822, 0.9266], ["O", 0.6933, 0.3634, 0.962], ["O", 0.1564, 0.8315, 0.9626], ["O", 0.5083, 0.5032, 0.6359], ["O", 0.897, 0.5697, 0.9196], ["O", 0.091, 0.6222, 0.72], ["Er", 0.3799, 0.4627, 0.8668], ["O", 0.4263, 0.4343, 0.6923], ["O", 0.7059, 0.8435, 0.6331], ["O", 0.1951, 0.7716, 0.8371], ["Si", 0.1671, 0.1688, 0.646], ["Si", 0.8429, 0.5173, 0.9524], ["Si", 0.1302, 0.3139, 0.7665], ["O", 0.1619, 0.3097, 0.634], ["O", 0.1621, 0.1269, 0.6793], ["O", 0.5039, 0.4889, 0.9643], ["O", 0.306, 0.6356, 0.9625]]}, "structure_after_r2scan": {"lattice_angstrom": [[9.228, 5.328, 0.0], [-9.228, 5.328, 0.0], [0.0, 0.0, 45.795]], "sites_fractional": [["Si", 0.997, 0.5007, 0.5989], ["Si", 0.1638, 0.8328, 0.6002], ["Si", 0.0042, 0.0019, 0.5953], ["Si", 0.1671, 0.3326, 0.5987], ["Si", 0.3361, 0.6671, 0.6009], ["Si", 0.3341, 0.1685, 0.5964], ["Si", 0.5016, 0.5003, 0.6008], ["Si", 0.6698, 0.8333, 0.598], ["Si", 0.4986, 0.0066, 0.5997], ["Si", 0.6737, 0.3402, 0.5972], ["Si", 0.8325, 0.6672, 0.5974], ["Si", 0.8292, 0.1604, 0.5993], ["C", 0.1678, 0.6662, 0.5863], ["C", 0.3313, 0.9998, 0.5851], ["C", 0.1689, 0.1698, 0.583], ["C", 0.3344, 0.5, 0.5862], ["C", 0.5018, 0.8375, 0.5868], ["C", 0.5026, 0.335, 0.5852], ["C", 0.6651, 0.6657, 0.585], ["C", 0.8351, 1.0, 0.5841], ["C", 0.6677, 0.1687, 0.5854], ["C", 0.8365, 0.5041, 0.5832], ["C", 0.9992, 0.833, 0.5843], ["C", 0.998, 0.3318, 0.5869], ["Si", 0.1669, 0.6665, 0.5443], ["Si", 0.3328, 0.9994, 0.5437], ["Si", 0.1673, 0.1676, 0.5425], ["Si", 0.3336, 0.5, 0.5443], ["Si", 0.4999, 0.8341, 0.5443], ["Si", 0.5005, 0.3339, 0.5436], ["Si", 0.6659, 0.666, 0.5436], ["Si", 0.8333, 0.9999, 0.5431], ["Si", 0.6667, 0.1668, 0.5437], ["Si", 0.8342, 0.501, 0.5428], ["Si", 0.9998, 0.8327, 0.5432], ["Si", 0.9995, 0.3331, 0.5441], ["C", 0.1667, 0.5, 0.5298], ["C", 0.3333, 0.8333, 0.5298], ["C", 0.1667, 1.0, 0.5298], ["C", 0.3333, 0.3333, 0.5298], ["C", 0.5, 0.6667, 0.5298], ["C", 0.5, 0.1667, 0.5298], ["C", 0.6667, 0.5, 0.5298], ["C", 0.8333, 0.8333, 0.5298], ["C", 0.6667, 1.0, 0.5298], ["C", 0.8333, 0.3333, 0.5298], ["C", 0.0, 0.6667, 0.5298], ["C", 0.0, 0.1667, 0.5298], ["Si", 0.1667, 0.5, 0.4885], ["Si", 0.3333, 0.8333, 0.4885], ["Si", 0.1667, 1.0, 0.4885], ["Si", 0.3333, 0.3333, 0.4885], ["Si", 0.5, 0.6667, 0.4885], ["Si", 0.5, 0.1667, 0.4885], ["Si", 0.6667, 0.5, 0.4885], ["Si", 0.8333, 0.8333, 0.4885], ["Si", 0.6667, 1.0, 0.4885], ["Si", 0.8333, 0.3333, 0.4885], ["Si", 0.0, 0.6667, 0.4885], ["Si", 0.0, 0.1667, 0.4885], ["C", 0.1667, 0.6667, 0.4747], ["C", 0.3333, 0.0, 0.4747], ["C", 0.1667, 0.1667, 0.4747], ["C", 0.3333, 0.5, 0.4747], ["C", 0.5, 0.8333, 0.4747], ["C", 0.5, 0.3333, 0.4747], ["C", 0.6667, 0.6667, 0.4747], ["C", 0.8333, 0.0, 0.4747], ["C", 0.6667, 0.1667, 0.4747], ["C", 0.8333, 0.5, 0.4747], ["C", 0.0, 0.8333, 0.4747], ["C", 0.0, 0.3333, 0.4747], ["Si", 0.1667, 0.6667, 0.4335], ["Si", 0.3333, 0.0, 0.4335], ["Si", 0.1667, 0.1667, 0.4335], ["Si", 0.3333, 0.5, 0.4335], ["Si", 0.5, 0.8333, 0.4335], ["Si", 0.5, 0.3333, 0.4335], ["Si", 0.6667, 0.6667, 0.4335], ["Si", 0.8333, 0.0, 0.4335], ["Si", 0.6667, 0.1667, 0.4335], ["Si", 0.8333, 0.5, 0.4335], ["Si", 0.0, 0.8333, 0.4335], ["Si", 0.0, 0.3333, 0.4335], ["C", 1.0, 0.5, 0.4198], ["C", 0.1667, 0.8333, 0.4198], ["C", 0.0, 0.0, 0.4198], ["C", 0.1667, 0.3333, 0.4198], ["C", 0.3333, 0.6667, 0.4198], ["C", 0.3333, 0.1667, 0.4198], ["C", 0.5, 0.5, 0.4198], ["C", 0.6667, 0.8333, 0.4198], ["C", 0.5, 1.0, 0.4198], ["C", 0.6667, 0.3333, 0.4198], ["C", 0.8333, 0.6667, 0.4198], ["C", 0.8333, 0.1667, 0.4198], ["Si", 1.0, 0.5, 0.3785], ["Si", 0.1667, 0.8333, 0.3785], ["Si", 0.0, 0.0, 0.3785], ["Si", 0.1667, 0.3333, 0.3785], ["Si", 0.3333, 0.6667, 0.3785], ["Si", 0.3333, 0.1667, 0.3785], ["Si", 0.5, 0.5, 0.3785], ["Si", 0.6667, 0.8333, 0.3785], ["Si", 0.5, 1.0, 0.3785], ["Si", 0.6667, 0.3333, 0.3785], ["Si", 0.8333, 0.6667, 0.3785], ["Si", 0.8333, 0.1667, 0.3785], ["C", 0.1667, 0.6667, 0.3647], ["C", 0.3333, 0.0, 0.3647], ["C", 0.1667, 0.1667, 0.3647], ["C", 0.3333, 0.5, 0.3647], ["C", 0.5, 0.8333, 0.3647], ["C", 0.5, 0.3333, 0.3647], ["C", 0.6667, 0.6667, 0.3647], ["C", 0.8333, 0.0, 0.3647], ["C", 0.6667, 0.1667, 0.3647], ["C", 0.8333, 0.5, 0.3647], ["C", 0.0, 0.8333, 0.3647], ["C", 0.0, 0.3333, 0.3647], ["H", 0.1667, 0.6667, 0.3414], ["H", 0.3333, 0.0, 0.3414], ["H", 0.1667, 0.1667, 0.3414], ["H", 0.3333, 0.5, 0.3414], ["H", 0.5, 0.8333, 0.3414], ["H", 0.5, 0.3333, 0.3414], ["H", 0.6667, 0.6667, 0.3414], ["H", 0.8333, 0.0, 0.3414], ["H", 0.6667, 0.1667, 0.3414], ["H", 0.8333, 0.5, 0.3414], ["H", 0.0, 0.8333, 0.3414], ["H", 0.0, 0.3333, 0.3414], ["Si", 0.9993, 0.4988, 0.002], ["Si", 0.1637, 0.8309, 0.9977], ["Si", 0.9983, 0.999, 0.0013], ["Si", 0.1669, 0.3315, 0.0007], ["Si", 0.3269, 0.6601, 0.998], ["Si", 0.3318, 0.1643, 0.0008], ["Si", 0.4998, 0.4969, 0.9995], ["Si", 0.6627, 0.8315, 0.9987], ["Si", 0.4995, 0.0035, 0.9971], ["Si", 0.6683, 0.3329, 0.0001], ["Si", 0.8315, 0.6661, 0.0018], ["Si", 0.8338, 0.1655, 0.9993], ["C", 0.1653, 0.666, 0.0132], ["C", 0.3313, 0.9978, 0.0126], ["C", 0.1663, 0.1657, 0.0146], ["C", 0.3327, 0.4976, 0.0135], ["C", 0.4955, 0.8323, 0.0115], ["C", 0.5004, 0.3302, 0.0131], ["C", 0.6649, 0.6663, 0.0136], ["C", 0.8308, 0.9974, 0.0134], ["C", 0.6672, 0.1668, 0.013], ["C", 0.8321, 0.4985, 0.0148], ["C", 0.9991, 0.8329, 0.0135], ["C", 0.001, 0.3327, 0.0136], ["Si", 0.167, 0.6671, 0.0545], ["Si", 0.333, 0.9991, 0.0542], ["Si", 0.1668, 0.1666, 0.0554], ["Si", 0.3332, 0.4998, 0.0546], ["Si", 0.4988, 0.8332, 0.0537], ["Si", 0.5002, 0.3324, 0.0548], ["Si", 0.6661, 0.6671, 0.0547], ["Si", 0.8323, 0.999, 0.0547], ["Si", 0.6664, 0.1665, 0.0544], ["Si", 0.8328, 0.4992, 0.0555], ["Si", 0.0, 0.8334, 0.0548], ["Si", 0.0005, 0.3333, 0.0549], ["C", 0.1667, 0.5, 0.0686], ["C", 0.3333, 0.8333, 0.0686], ["C", 0.1667, 1.0, 0.0686], ["C", 0.3333, 0.3333, 0.0686], ["C", 0.5, 0.6667, 0.0686], ["C", 0.5, 0.1667, 0.0686], ["C", 0.6667, 0.5, 0.0686], ["C", 0.8333, 0.8333, 0.0686], ["C", 0.6667, 1.0, 0.0686], ["C", 0.8333, 0.3333, 0.0686], ["C", 0.0, 0.6667, 0.0686], ["C", 0.0, 0.1667, 0.0686], ["Si", 0.1667, 0.5, 0.11], ["Si", 0.3333, 0.8333, 0.11], ["Si", 0.1667, 1.0, 0.11], ["Si", 0.3333, 0.3333, 0.11], ["Si", 0.5, 0.6667, 0.11], ["Si", 0.5, 0.1667, 0.11], ["Si", 0.6667, 0.5, 0.11], ["Si", 0.8333, 0.8333, 0.11], ["Si", 0.6667, 1.0, 0.11], ["Si", 0.8333, 0.3333, 0.11], ["Si", 0.0, 0.6667, 0.11], ["Si", 0.0, 0.1667, 0.11], ["C", 0.1667, 0.6667, 0.1237], ["C", 0.3333, 0.0, 0.1237], ["C", 0.1667, 0.1667, 0.1237], ["C", 0.3333, 0.5, 0.1237], ["C", 0.5, 0.8333, 0.1237], ["C", 0.5, 0.3333, 0.1237], ["C", 0.6667, 0.6667, 0.1237], ["C", 0.8333, 0.0, 0.1237], ["C", 0.6667, 0.1667, 0.1237], ["C", 0.8333, 0.5, 0.1237], ["C", 0.0, 0.8333, 0.1237], ["C", 0.0, 0.3333, 0.1237], ["Si", 0.1667, 0.6667, 0.165], ["Si", 0.3333, 0.0, 0.165], ["Si", 0.1667, 0.1667, 0.165], ["Si", 0.3333, 0.5, 0.165], ["Si", 0.5, 0.8333, 0.165], ["Si", 0.5, 0.3333, 0.165], ["Si", 0.6667, 0.6667, 0.165], ["Si", 0.8333, 0.0, 0.165], ["Si", 0.6667, 0.1667, 0.165], ["Si", 0.8333, 0.5, 0.165], ["Si", 0.0, 0.8333, 0.165], ["Si", 0.0, 0.3333, 0.165], ["C", 1.0, 0.5, 0.1786], ["C", 0.1667, 0.8333, 0.1786], ["C", 0.0, 0.0, 0.1786], ["C", 0.1667, 0.3333, 0.1786], ["C", 0.3333, 0.6667, 0.1786], ["C", 0.3333, 0.1667, 0.1786], ["C", 0.5, 0.5, 0.1786], ["C", 0.6667, 0.8333, 0.1786], ["C", 0.5, 1.0, 0.1786], ["C", 0.6667, 0.3333, 0.1786], ["C", 0.8333, 0.6667, 0.1786], ["C", 0.8333, 0.1667, 0.1786], ["Si", 1.0, 0.5, 0.2199], ["Si", 0.1667, 0.8333, 0.2199], ["Si", 0.0, 0.0, 0.2199], ["Si", 0.1667, 0.3333, 0.2199], ["Si", 0.3333, 0.6667, 0.2199], ["Si", 0.3333, 0.1667, 0.2199], ["Si", 0.5, 0.5, 0.2199], ["Si", 0.6667, 0.8333, 0.2199], ["Si", 0.5, 1.0, 0.2199], ["Si", 0.6667, 0.3333, 0.2199], ["Si", 0.8333, 0.6667, 0.2199], ["Si", 0.8333, 0.1667, 0.2199], ["C", 0.1667, 0.6667, 0.2337], ["C", 0.3333, 0.0, 0.2337], ["C", 0.1667, 0.1667, 0.2337], ["C", 0.3333, 0.5, 0.2337], ["C", 0.5, 0.8333, 0.2337], ["C", 0.5, 0.3333, 0.2337], ["C", 0.6667, 0.6667, 0.2337], ["C", 0.8333, 0.0, 0.2337], ["C", 0.6667, 0.1667, 0.2337], ["C", 0.8333, 0.5, 0.2337], ["C", 0.0, 0.8333, 0.2337], ["C", 0.0, 0.3333, 0.2337], ["H", 0.1667, 0.6667, 0.2571], ["H", 0.3333, 0.0, 0.2571], ["H", 0.1667, 0.1667, 0.2571], ["H", 0.3333, 0.5, 0.2571], ["H", 0.5, 0.8333, 0.2571], ["H", 0.5, 0.3333, 0.2571], ["H", 0.6667, 0.6667, 0.2571], ["H", 0.8333, 0.0, 0.2571], ["H", 0.6667, 0.1667, 0.2571], ["H", 0.8333, 0.5, 0.2571], ["H", 0.0, 0.8333, 0.2571], ["H", 0.0, 0.3333, 0.2571], ["O", 0.7739, 0.1879, 0.8541], ["O", 0.9267, 0.7195, 0.7579], ["Er", 0.267, 0.2424, 0.7221], ["Er", 0.182, 0.6755, 0.6664], ["O", 0.3392, 0.6928, 0.7479], ["Er", 0.0566, 0.1405, 0.8341], ["O", 0.1622, 0.3078, 0.9637], ["Si", 0.5185, 0.1198, 0.7266], ["O", 0.5127, 0.2874, 0.7893], ["O", 0.1543, 0.1382, 0.9177], ["O", 0.5135, 0.9692, 0.7336], ["Si", 0.5083, 0.8176, 0.7426], ["O", 0.3763, 0.1311, 0.7298], ["O", 0.9744, 0.5012, 0.6351], ["O", 0.6021, 0.9385, 0.6727], ["O", 0.8416, 0.1658, 0.9646], ["O", 0.0322, 0.0194, 0.6314], ["O", 0.3214, 0.1795, 0.6331], ["O", 0.9454, 0.7126, 0.8157], ["Si", 0.7629, 0.2226, 0.8882], ["O", 0.8323, 0.0402, 0.8159], ["O", 0.3696, 0.6342, 0.8452], ["O", 0.7147, 0.6786, 0.7863], ["O", 0.9715, 0.6507, 0.6752], ["O", 0.624, 0.5961, 0.8997], ["Er", 0.4906, 0.6284, 0.6764], ["O", 0.9791, 0.4943, 0.9654], ["Er", 0.8807, 0.5802, 0.7197], ["Er", 0.7769, 0.5387, 0.8798], ["Si", 0.1641, 0.1615, 0.952], ["O", 0.5498, 0.7897, 0.8968], ["O", 0.6346, 0.0758, 0.905], ["O", 0.832, 0.6577, 0.6338], ["Er", 0.9768, 0.8616, 0.6709], ["O", 0.465, 0.4715, 0.8203], ["O", 0.6898, 0.1843, 0.8003], ["O", 0.1529, 0.3433, 0.8562], ["Si", 0.7528, 0.9825, 0.6557], ["Si", 0.685, 0.7649, 0.8866], ["O", 0.1385, 0.0517, 0.8645], ["O", 0.0931, 0.3552, 0.796], ["O", 0.314, 0.1671, 0.9639], ["Si", 0.6614, 0.2933, 0.7809], ["O", 0.7915, 0.4655, 0.7821], ["Er", 0.5184, 0.3226, 0.6655], ["Er", 0.4798, 0.6303, 0.9363], ["O", 0.1507, 0.8287, 0.635], ["O", 0.3416, 0.6645, 0.6364], ["Er", 0.7616, 0.0079, 0.9316], ["Si", 0.2475, 0.1162, 0.8907], ["Er", 0.3868, 0.8138, 0.8696], ["Si", 0.0274, 0.6948, 0.8446], ["Si", 0.3924, 0.3315, 0.7991], ["O", 0.5834, 0.7604, 0.7185], ["Si", 0.2197, 0.5726, 0.726], ["Si", 0.4859, 0.9931, 0.6696], ["Er", 0.7909, 0.8288, 0.7477], ["O", 0.6528, 0.2515, 0.7453], ["Si", 0.7114, 0.0809, 0.8253], ["O", 0.9446, 0.5166, 0.8486], ["Er", 0.1367, 0.5015, 0.8329], ["O", 0.8657, 0.9829, 0.6775], ["O", 0.3, 0.0027, 0.9037], ["O", 0.1607, 0.4097, 0.738], ["O", 0.4945, 0.0374, 0.635], ["O", 0.8251, 0.8877, 0.9032], ["O", 0.3988, 0.267, 0.8885], ["O", 0.3043, 0.4811, 0.9098], ["O", 0.8337, 0.6468, 0.9661], ["O", 0.3316, 0.882, 0.6816], ["O", 0.2048, 0.6831, 0.9026], ["Er", 0.1163, 0.4719, 0.9247], ["O", 0.5076, 0.0321, 0.9621], ["O", 0.6977, 0.3723, 0.6325], ["O", 0.018, 0.0207, 0.9651], ["O", 0.249, 0.1976, 0.8115], ["O", 0.3297, 0.3673, 0.7679], ["O", 0.0761, 0.1534, 0.7529], ["O", 0.5503, 0.1446, 0.6896], ["O", 0.6066, 0.842, 0.7709], ["O", 0.8464, 0.7563, 0.7079], ["O", 0.9133, 0.2787, 0.9055], ["O", 0.2912, 0.5837, 0.6939], ["O", 0.6978, 0.7356, 0.8525], ["O", 0.5612, 0.9325, 0.8338], ["Er", 0.1029, 0.7957, 0.9172], ["Si", 0.8436, 0.6396, 0.7877], ["O", 0.7356, 0.4538, 0.6814], ["O", 0.6846, 0.3195, 0.8927], ["O", 0.6562, 0.829, 0.9628], ["O", 0.8086, 0.1266, 0.6348], ["O", 0.9822, 0.7458, 0.874], ["Si", 0.8428, 0.5249, 0.6525], ["Er", 0.5731, 0.7283, 0.8161], ["Er", 0.5089, 0.1656, 0.9267], ["O", 0.6914, 0.3579, 0.9622], ["O", 0.1535, 0.8251, 0.9627], ["O", 0.5081, 0.4975, 0.6365], ["O", 0.8943, 0.5585, 0.9196], ["O", 0.0894, 0.6002, 0.7183], ["Er", 0.3772, 0.4469, 0.8691], ["O", 0.4358, 0.4169, 0.6941], ["O", 0.6906, 0.8374, 0.6339], ["O", 0.1951, 0.7467, 0.8393], ["Si", 0.169, 0.1642, 0.6469], ["Si", 0.8415, 0.5103, 0.9525], ["Si", 0.1486, 0.3122, 0.7677], ["O", 0.1626, 0.3047, 0.6349], ["O", 0.1676, 0.1214, 0.6802], ["O", 0.5033, 0.4915, 0.9648], ["O", 0.3081, 0.6314, 0.9628]]}, "definitions": "The barrier for holes is the channel's valence edge less the insulator's, and that for electrons is the insulator's conduction edge less the channel's. By our own rule, the glass's valence edge passes over one filled level for every 20 anions, which in oxides usually puts it 0.2 to 0.7 eV under the highest, and with nitrogen can put it further. Its conduction edge passes over up to as many empty levels that are spread over fewer than ten atoms.", "run_times": ["r²SCAN and HSE06 on the channel's crystal in our DFT code (8 atoms): 8 s on 16 vCPUs (Intel Xeon).", "melt, quench and vibrations of the glass with PET-MAD, 6 runs (110 atoms): 1,765 to 1,879 s each on 4 vCPUs (AMD EPYC).", "r²SCAN relaxation of the glass in our DFT code, 6 runs (110 atoms): 159 to 420 s each on 16 vCPUs (AMD EPYC, Intel Xeon).", "levels of the glass in our DFT code, once with HSE06 and twice with dielectric-dependent PBE0, 6 runs (110 atoms): 327 to 532 s each on 16 vCPUs (AMD EPYC, Intel Xeon).", "melt and quench of the insulator on the channel with PET-MAD, 10 runs (279 atoms): 1,216 to 1,776 s each on 16 vCPUs (AMD EPYC).", "r²SCAN relaxation of the stack in our DFT code, 10 runs (375 atoms): 235 to 571 s each on 16 vCPUs (AMD EPYC, Intel Xeon)."]}